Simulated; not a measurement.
{"formula": "Pd2TiSn", "space_group": "Fm-3m", "property": "relaxed structure and ground state", "method": {"name": "B3LYP", "program": "dft", "in_general": "The crystal is relaxed with density functional theory in a plane-wave PAW code, using B3LYP, a hybrid functional that was fitted to molecules, with a fifth of exact exchange, with spin. DFT starts from a learned potential's guess (PET-MAD or PET-OMat) where that lies near the starting structure, and from the starting structure too where the guess goes far. A few collinear magnetic orders are tried wherever a moment survives, and the relaxation keeps the starting symmetry unless such an order lowers it. All this is at 0 K, for perfectly ordered crystals, without zero-point energy, spin–orbit coupling, a Hubbard U or long-range dispersion forces. Here r²SCAN relaxes each crystal first and searches its magnetic orders. B3LYP then relaxes it again on a coarser k-mesh, and its energy is corrected to the usual mesh by the change that r²SCAN shows between the two. In HSE06, where we tested it, that leaves an error of about 2 meV per atom in an insulator, and up to 20 in a metal. Where both functionals give a crystal no moments and a gap of over 0.15 eV, and r²SCAN shows that the coarser mesh displaces its structure, that is corrected in the same way."}, "notes": ["B3LYP began from r²SCAN's result, and ran on a coarser k-mesh. Its energy is corrected to the usual mesh by the change that r²SCAN shows between the two, which in a metal leaves it uncertain by 5 to 20 meV per atom."], "values": {"volume_Å3_per_atom": 17.17, "density_g_per_cm3": 9.17, "band_gap_eV": 0.0, "magnetic_order": "none"}, "structure": {"cell": {"a": 6.501}, "sites": [["Pd", "8c", 0.25, 0.25, 0.25], ["Ti", "4a", 0, 0, 0], ["Sn", "4b", 0.5, 0.5, 0.5]], "relaxed_in": "B3LYP", "starting_structure": "a calculated one from the Materials Cloud three-dimensional crystals database, as copied in the data set Massive Atomic Diversity", "before_relaxation": {"space_group": "Fm-3m", "cell": {"a": 6.374}, "sites": [["Pd", "8c", 0.25, 0.25, 0.25], ["Ti", "4a", 0, 0, 0], ["Sn", "4b", 0.5, 0.5, 0.5]]}}, "notes_on_the_results": {"notes": ["Relaxed Pd₂TiSn: space group Fm-3m, 4 atoms in the primitive cell, 17.17 Å³ per atom, 9.17 g/cm³", "Neighbours: Pd has 4 Ti at 2.82 Å, 4 Sn at 2.82 Å and 6 Pd at 3.25 Å. Ti has 8 Pd at 2.82 Å and 6 Sn at 3.25 Å. Sn has 8 Pd at 2.82 Å and 6 Ti at 3.25 Å.", "Formation energy: −0.603 eV per atom, from fcc Pd (space group Fm-3m, ferromagnetic in the lowest state that our search found in B3LYP, unlike the real metal), hcp Ti (space group P6_3/mmc) and grey Sn (space group Fd-3m).", "Magnetism: no moments. No lower state with moments came from a search in r²SCAN, or from a start with high spins in B3LYP.", "r²SCAN had relaxed the crystal to 16.52 Å³ per atom.", "Band gap (B3LYP): none, so it is a metal."]}, "run_times": {"this_calculation": ["r²SCAN single point, 9 runs: from 3 s (4 atoms, 7×7×7 k-mesh) to 16 s (8 atoms, 256 k-points, spin-polarised, light settings) on 4 vCPUs, summing to 69 s.", "r²SCAN relaxation, 2 runs (4 atoms): 10 s (8×8×8 k-mesh, 5 steps) and 14 s (15×15×15 k-mesh, 2 steps) on 4 vCPUs (AMD EPYC).", "B3LYP single point, 3 runs (4 atoms, 7×7×7 k-mesh): from 20 s to 2.1 min (spin-polarised) on 16 vCPUs (AMD EPYC), summing to 3.5 min.", "B3LYP relaxation (4 atoms, 7×7×7 k-mesh, 5 steps): 1.8 min on 16 vCPUs (AMD EPYC).", "Together these used 92 vCPU-minutes."]}}